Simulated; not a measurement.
{"formula": "CuFeS2", "space_group": "I-42d", "property": "relaxed structure and ground state", "method": {"name": "optB88-vdW", "program": "VASP 6.6.1", "in_general": "The crystal is relaxed with density functional theory in VASP, a plane-wave PAW code, using optB88-vdW, a nonlocal van der Waals functional, with spin. DFT starts from a learned potential's guess (PET-MAD or PET-OMat) where that lies near the starting structure, and from the starting structure too where the guess goes far. A few collinear magnetic orders are tried wherever a moment survives, and the relaxation keeps the starting symmetry unless such an order lowers it. All this is at 0 K, for perfectly ordered crystals, without zero-point energy, spin–orbit coupling or a Hubbard U. VASP gives the energies, forces and stresses, and our own optimiser moves the atoms and the cell, with the stress corrected for the finite cutoff.", "caveats": ["This functional's exchange is a GGA's, which makes a magnetic insulator's gap far too narrow, or closes it. In our test rev-vdW-DF2 gave NiCl₂ 1.0 eV, where HSE06 gave 4.2.", "The ground state's runs didn't search the filling of the open d or f shell, so a state of lower energy, perhaps with a gap, may have been missed."]}, "notes": ["This functional's exchange is a GGA's, which makes a magnetic insulator's gap far too narrow, or closes it. In our test rev-vdW-DF2 gave NiCl₂ 1.0 eV, where HSE06 gave 4.2."], "values": {"volume_Å3_per_atom": 17.96, "density_g_per_cm3": 4.24, "formation_energy_eV_per_atom": -0.441, "band_gap_eV": 0.0, "magnetic_order": "antiferromagnetic", "net_spin_moment_μB_per_formula_unit": 0.0, "largest_atomic_spin_moment_μB": 2.91}, "structure": {"cell": {"a": 5.267, "c": 10.357}, "sites": [["Cu", "4a", 0, 0, 0], ["Fe", "4b", 0, 0, 0.5], ["S", "8d", 0.2612, 0.25, 0.125]], "relaxed_in": "optB88-vdW", "starting_structure": "a measured one from the Crystallography Open Database", "before_relaxation": {"space_group": "I-42d", "cell": {"a": 5.289, "c": 10.422}, "sites": [["Cu", "4a", 0, 0, 0], ["Fe", "4b", 0, 0, 0.5], ["S", "8d", 0.2574, 0.25, 0.125]]}}, "measured": ["Measured at an unlisted temperature: a = 5.289 Å and c = 10.422 Å (Elliot, Acta Crystallographica B, 2010; COD 2104742). The relaxed volume is 1.4% smaller. In the measured cell, the relaxed fractional coordinates put every atom within 0.02 Å of its measured place."], "notes_on_the_results": {"notes": ["Relaxed CuFeS₂: space group I-42d, 8 atoms in the primitive cell, 17.96 Å³ per atom, 4.24 g/cm³", "Neighbours: Cu has 4 S at 2.30 Å [CuS₄ tetrahedron]. Fe has 4 S at 2.23 Å [FeS₄ tetrahedron]. S has 2 Fe at 2.23 Å and 2 Cu at 2.30 Å. The shortest Cu–Cu distance is 3.69 Å, Cu–Fe 3.69 Å and Fe–Fe 3.69 Å.", "Formation energy: −0.441 eV per atom, from fcc Cu (space group Fm-3m), ferromagnetic bcc Fe (space group Im-3m) and orthorhombic S₈ (space group Fddd).", "Magnetism: antiferromagnetic, with no net moment. Spins are opposed in all of the Fe–Fe pairs at 3.69 Å and in none at 5.27 Å. The spins form alternating (001) layers, 2.6 Å apart. The moments within atomic spheres, whose radii are about 0.4 of each atom's shortest bond and so grow with it, are Fe ±2.91 μB.", "This is the lowest state found from 12 collinear starts. On the structure relaxed from parallel spins, rougher runs with fewer k-points give the states these energies in meV per Fe, by the share of Fe–Fe pairs that are opposed: this order (all at 3.67 Å and none at 5.28 Å), −391; 3/4 at 3.67 Å and half at 5.28 Å, −312; half at 3.67 Å and all at 5.28 Å, −188; half at 3.67 Å and none at 5.28 Å, −181; parallel, 0. With each relaxed and with the full k-points, this state lies 399 meV per Fe below parallel spins. The list leaves out further states, from −80 up.", "Band gap (optB88-vdW): none, as the valence and conduction bands overlap, by at least 0.03 eV. The density of states at the Fermi level, averaged over about 0.1 eV, is 0.14 per eV per atom."]}, "run_times": {"this_calculation": ["VASP, optB88-vdW single point, 14 runs (8 atoms): from 48 s (200 k-points, light settings) to 3.2 min (400 k-points, spin-polarised) on 16 vCPUs, summing to 22 min.", "VASP, optB88-vdW single point, 4 runs (16 atoms, spin-polarised, light settings): from 1.8 min (100 k-points) to 3.3 min (108 k-points) on 32 vCPUs (AMD EPYC), summing to 9.8 min.", "The learned potential PET-OMat, finite-difference Hessian to precondition DFT's relaxation, 6 runs: from 7 s to 9 s (both of those: 8 atoms) on 4 vCPUs (Intel Xeon), summing to 50 s.", "VASP, optB88-vdW relaxation, 5 runs (8 atoms, spin-polarised, 4 steps): from 5.5 min (147 k-points) to 11 min (400 k-points) on 16 vCPUs, summing to 41 min.", "VASP, optB88-vdW relaxation (16 atoms, 72 k-points, spin-polarised, 5 steps): 14 min on 32 vCPUs (AMD EPYC).", "VASP, optB88-vdW single point with band energies (8 atoms, 400 k-points, bands at 551 k-points, spin-polarised): 9.1 min on 16 vCPUs (AMD EPYC).", "Together these used 32 vCPU-hours."]}}